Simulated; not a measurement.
{"material": "Hf0.5Zr0.5O2 with Sc on 12.5% of the cation sites and W on 6.25% of the cation sites, stress-free", "series": ["Hf0.5Zr0.5O2 with 4 X on cation sites and 2 W on cation sites, in a cell of 32 formula units, stress-free: the element X changes", "Hf0.5Zr0.5O2 with 2n Sc on cation sites and n W on cation sites, in a cell of 32 formula units, stress-free: the number n changes", "Fluorite oxides with 4 Sc on cation sites and 2 W on cation sites, in a cell of 32 formula units, stress-free: the host changes"], "method": "Plane-wave PAW DFT in our DFT code, with static nuclei, in a neutral periodic cell of 32 formula units, Hf13Zr13Sc4W2O64. Structures were searched with the learned potential PET-MAD, which also proposed the steps, and relaxed on r²SCAN+rVV10's forces at the k-point (¼, ¼, ¼). Values in r²SCAN, PBEsol and LDA are each relaxed again in that functional, on its own lattice, and HSE06's are single points on the r²SCAN+rVV10 structures. Energies, gaps and charges are taken on four k-points that include Γ, after a search for lower electronic states, which also tries spin in the main method, and in the others if the gap is narrow. A gap is between the last filled and the first empty level there, a defect's included. The smooth cutoff is centred at 570 eV, or 510 eV in HSE06. The cell's edges are free and its angles held. The polar phase's long axis is a, its polar and spacer layers alternate along b, and its polar axis is c. Space groups are those of the pure oxides. The starting state was tested for a plateau by relaxing its atoms further, towards 0.001 eV/Å, and then its cell if they moved, and any fall of over 0.5 meV per formula unit was kept. The reversed states and any minimum on a route weren't tested so. The cations are in one fixed quasi-random arrangement. Coordinations are Hoppe's effective ones, with their weighted bond lengths. The dopants' and vacancies' sites aren't searched again in the reversed state, so it can differ in energy. Uniform reversal is a climbing elastic band on which the rows of anions along c are held in step, as is the ions' net shift along a and b. The atoms are otherwise free. A barrier is its top over the starting state. That top wasn't tested for a second unstable direction, so a lower way may lie beside it. The polarisation is half the charge that a reversal moves along c, by Berry phases. Those phases, and the images' and the reversed state's energies, are at (¼, ¼, ¼). The steepest slope is the field along c at which the band's own path would run downhill throughout. Nothing is relaxed in a field, so it only estimates the intrinsic coercive field. Real films switch by nuclei and moving walls, at lower fields. The free path holds no atoms, and its barrier depends on the cell's size. It was searched with PET-MAD, on which its way between the saddles rests. The other methods have only the saddle that is highest in the main one.", "known_errors": ["The checks against measurements give mean differences, for r²SCAN+rVV10 unless another method is named. Our marks were set beforehand. A value's is in brackets, and changes between compositions or stresses have to be within 50% of their size, with 80% going the right way.", "The polarisation by the tetragonal route, against spontaneous ones inferred from Y-doped HfO2 films: 12% off on 3 values (mark 20%). This met our marks.", "That polarisation, against √3 times the remanent one of (111) HfO2 films with Ce, Y or Zr: 2.1 times as large on 5 values (mark 20%); the changes are 46% off; 2 of 2 go the right way. This missed our marks. A remanent value counts only the part of a film that is polar and switches.", "The steepest slope of a uniform reversal's energy against its polarisation, on the route where it's least, against the coercive fields along c of (111) HfO2 films with Ce, Y or Zr: 7.7 times as large on 5 values (mark 50%). This missed our marks. Films switch by nuclei and moving walls.", "Barriers have no measured values. Other dopants weren't checked, nor the effects of vacancies or strain.", "VASP's r²SCAN+rVV10 differs by 4% on 22 barriers (of 74 meV per formula unit on average).", "In undoped crystals, on 24 barriers (of 106 meV per formula unit on average), the differences from the RPA are 5% for r²SCAN+rVV10, 7% for r²SCAN, 5% for PBEsol, 9% for LDA and 12% for HSE06.", "The free path is searched twice, the second time harder, and the lower sound one is kept. ", "Our DFT code warns that the Berry phases' mesh is coarse, but 2×2×4 k-points changed 15 polarisations by 0.3% at most.", "Another quasi-random arrangement of the dopants changed 48 uniform barriers by 11% on average, and 37 meV per formula unit at most."], "starting_state": {"r²SCAN+rVV10": {"a_b_c_A": [5.247, 5.021, 5.052], "volume_per_cation_site_A3": 33.28, "by_element": {"Sc": {"coordination": 6.5, "bond_A": 2.152, "bader_charge_e": 2.14}, "Hf": {"coordination": 6.7, "bond_A": 2.127, "bader_charge_e": 2.73}, "Zr": {"coordination": 6.6, "bond_A": 2.137, "bader_charge_e": 2.69}, "W": {"coordination": 5.8, "bond_A": 1.941, "bader_charge_e": 3.13}, "O": {"coordination": 3.3, "bond_A": 2.113, "bader_charge_e": -1.33}}, "mean_anion_shifts_from_fluorite_A": {"tetragonal_along_a": 0.362, "polar_along_c": 0.272, "antipolar_along_c": 0.278}}, "gap_eV": {"r²SCAN+rVV10": 2.72, "HSE06": 3.74}}, "uniform_reversal": {"by the tetragonal structure": {"motion": "The threefold oxygens go back through their fluorite sites, and the same layers end polar.", "barrier_meV_per_formula_unit": {"r²SCAN+rVV10": 42.5, "r²SCAN": 36.9, "PBEsol": 42.8, "LDA": 43.8, "HSE06": 32.5}, "polarisation_uC_per_cm2": {"r²SCAN+rVV10": 51.0, "r²SCAN": 48.1, "PBEsol": 51.5, "LDA": 54.7}, "steepest_slope_as_a_field_there_and_back_MV_per_cm": {"r²SCAN+rVV10": [13.3, 10.2], "r²SCAN": [11.9, 9.4], "PBEsol": [13.1, 10.4], "LDA": [13.9, 11.7]}, "reversed_state's_energy_meV_per_formula_unit": {"r²SCAN+rVV10": 2.2, "r²SCAN": 2.8, "PBEsol": 1.8, "LDA": 0.6}, "r²SCAN+rVV10": {"tetragonal_minimum": "a distorted one, in which only 65% of the Hf and Zr that could have eight bonds keep them", "anions'_mean_travel_against_the_cations_A": 0.547, "effective_charge_of_an_anion_over_that_travel_e": -1.94, "images": {"charge_switched_uC_per_cm2": [0.0, 8.4, 16.7, 26.7, 35.5, 46.1, 56.4, 63.9, 72.4, 78.5, 86.2, 93.8, 102.0], "energy_meV_per_formula_unit": [0.0, 10.2, 32.0, 42.5, 37.3, 23.6, 14.9, 20.0, 31.9, 36.4, 26.2, 10.6, 2.2], "largest_force_left_eV_per_A": 0.04}}, "top": {"r²SCAN+rVV10": {"a_b_c_A": [5.272, 5.06, 5.059], "volume_per_cation_site_A3": 33.74, "by_element": {"Sc": {"coordination": 6.1, "bond_A": 2.141, "bader_charge_e": 2.14}, "Hf": {"coordination": 6.1, "bond_A": 2.107, "bader_charge_e": 2.73}, "Zr": {"coordination": 6.4, "bond_A": 2.135, "bader_charge_e": 2.69}, "W": {"coordination": 4.8, "bond_A": 1.87, "bader_charge_e": 3.13}, "O": {"coordination": 3.0, "bond_A": 2.094, "bader_charge_e": -1.33}}, "mean_anion_shifts_from_fluorite_A": {"tetragonal_along_a": 0.342, "polar_along_c": 0.126, "antipolar_along_c": 0.131}}, "gap_eV": {"r²SCAN+rVV10": 2.98, "HSE06": 4.03}}}, "with the layers changing roles": {"motion": "The spacer layers turn polar as the polar ones turn into spacers. Halfway is the Pbcn structure, or the tetragonal one where the antipolar shift vanishes.", "barrier_meV_per_formula_unit": {"r²SCAN+rVV10": 61.2, "r²SCAN": 33.8, "PBEsol": 61.0, "HSE06": 19.0}, "HSE06_along_the_band": {"about": "The r²SCAN+rVV10 top is image 8, where the start is 0. HSE06 was run on each inner image whose r²SCAN+rVV10 energy over the start is positive and exceeds 80% of HSE06's at that top, and its highest counts as its top. Its own path wasn't relaxed.", "energy_by_image_meV_per_formula_unit": {"1": 3.2, "2": 13.6, "3": 18.2, "4": 11.3, "5": -1.9, "6": -15.7, "7": -4.3, "8": 14.1, "9": 19.0, "10": 10.8}}, "another_way": "In r²SCAN+rVV10 this band keeps an antipolar shift halfway, as the Pbcn structure does. A second band to the same state, begun by the tetragonal structure, has a barrier of 42.6 meV per formula unit. So this route's other values aren't for the lowest way to that state.", "polarisation_uC_per_cm2": {"r²SCAN+rVV10": 49.1, "r²SCAN": 46.1, "PBEsol": 49.7, "LDA": 54.7}, "steepest_slope_as_a_field_there_and_back_MV_per_cm": {"r²SCAN+rVV10": [10.3, 12.5], "r²SCAN": [10.3, 12.4], "PBEsol": [10.5, 12.2]}, "reversed_state's_energy_meV_per_formula_unit": {"r²SCAN+rVV10": -1.5, "r²SCAN": -4.4, "PBEsol": -0.8, "LDA": -1.3}, "no_field": "In LDA the band takes another way, or is too irregular for one.", "antipolar_shift_near_halfway_A": {"r²SCAN+rVV10": 0.39, "r²SCAN": 0.39, "PBEsol": 0.39, "LDA": -0.01}, "r²SCAN+rVV10": {"anions'_mean_travel_against_the_cations_A": 0.525, "effective_charge_of_an_anion_over_that_travel_e": -1.94, "images": {"charge_switched_uC_per_cm2": [0.0, 9.8, 19.9, 30.2, 40.6, 45.9, 49.6, 54.7, 61.9, 69.7, 79.2, 89.0, 98.3], "energy_meV_per_formula_unit": [0.0, 11.5, 32.8, 50.4, 58.8, 56.0, 51.5, 55.5, 61.3, 54.9, 34.4, 9.8, -1.5], "largest_force_left_eV_per_A": 0.06}}, "top": {"r²SCAN+rVV10": {"a_b_c_A": [5.539, 4.991, 5.129], "volume_per_cation_site_A3": 35.45, "by_element": {"Sc": {"coordination": 5.7, "bond_A": 2.099, "bader_charge_e": 2.14}, "Hf": {"coordination": 5.7, "bond_A": 2.08, "bader_charge_e": 2.73}, "Zr": {"coordination": 5.7, "bond_A": 2.095, "bader_charge_e": 2.7}, "W": {"coordination": 5.2, "bond_A": 1.889, "bader_charge_e": 3.15}, "O": {"coordination": 2.8, "bond_A": 2.066, "bader_charge_e": -1.33}}, "mean_anion_shifts_from_fluorite_A": {"tetragonal_along_a": 0.497, "polar_along_c": -0.064, "antipolar_along_c": 0.319}}, "gap_eV": {"r²SCAN+rVV10": 3.14, "HSE06": 4.17}}}, "across the cation planes": {"motion": "The threefold oxygens go on through a plane of cations, by the Pbcm structure. That moves charge the opposite way to the other two routes.", "barrier_meV_per_formula_unit": {"r²SCAN+rVV10": 160.6, "r²SCAN": 174.3, "PBEsol": 161.1, "LDA": 151.5, "HSE06": 193.4}, "polarisation_uC_per_cm2": {"r²SCAN+rVV10": 70.9, "r²SCAN": 72.9, "PBEsol": 70.6, "LDA": 69.7}, "steepest_slope_as_a_field_there_and_back_MV_per_cm": {"r²SCAN+rVV10": [16.7, 16.5], "r²SCAN": [17.7, 17.4], "PBEsol": [17.2, 16.8], "LDA": [17.9, 18.7]}, "reversed_state's_energy_meV_per_formula_unit": {"r²SCAN+rVV10": 0.3, "r²SCAN": 0.8, "PBEsol": 0.3, "LDA": -0.6}, "r²SCAN+rVV10": {"anions'_mean_travel_against_the_cations_A": 0.719, "effective_charge_of_an_anion_over_that_travel_e": -2.05, "images": {"charge_switched_uC_per_cm2": [0.0, 8.7, 20.2, 34.9, 52.1, 70.3, 89.8, 107.2, 121.8, 133.1, 141.7], "energy_meV_per_formula_unit": [0.0, 9.3, 41.4, 92.1, 140.8, 160.5, 139.8, 89.3, 40.1, 9.3, 0.3], "largest_force_left_eV_per_A": 0.04}}, "top": {"r²SCAN+rVV10": {"a_b_c_A": [5.256, 4.963, 4.972], "volume_per_cation_site_A3": 32.42, "by_element": {"Sc": {"coordination": 5.9, "bond_A": 2.118, "bader_charge_e": 2.12}, "Hf": {"coordination": 6.3, "bond_A": 2.12, "bader_charge_e": 2.72}, "Zr": {"coordination": 6.2, "bond_A": 2.13, "bader_charge_e": 2.67}, "W": {"coordination": 5.5, "bond_A": 1.927, "bader_charge_e": 3.11}, "O": {"coordination": 3.0, "bond_A": 2.094, "bader_charge_e": -1.32}}, "mean_anion_shifts_from_fluorite_A": {"tetragonal_along_a": 0.369, "polar_along_c": 0.617, "antipolar_along_c": 0.618}}, "gap_eV": {"r²SCAN+rVV10": 2.42, "HSE06": 3.43}}}}, "easiest_uniform_route": {"r²SCAN+rVV10": "by the tetragonal structure or with the layers changing roles (within 2 meV)", "r²SCAN": "with the layers changing roles", "note": "r²SCAN+rVV10 counts the second band with the layers changing roles. The other methods have only the first bands."}, "lowest_free_path_found": {"search": "PET-MAD relaxed 14 paths, towards 3 reversed states. The one that was kept, by its r²SCAN+rVV10 top, began as the route by the tetragonal structure, taken as a moving front. It has 2 high summits in PET-MAD, of which r²SCAN+rVV10 refined 1. No path began from the second, lower band with the layers changing roles, which might have led to a lower one.", "barrier_meV_per_formula_unit": {"r²SCAN": 24.2, "PBEsol": 27.5, "LDA": 31.0, "HSE06": 20.4}, "r²SCAN+rVV10": {"barrier_eV_per_cell": 0.91, "barrier_over_the_lowest_uniform_one": 0.67, "rows_of_oxygen_at_the_top": {"under a fifth of the way": 0, "on their way": 5, "over four fifths of the way": 3}}, "top": {"r²SCAN+rVV10": {"a_b_c_A": [5.239, 5.064, 5.063], "volume_per_cation_site_A3": 33.58, "by_element": {"Sc": {"coordination": 6.1, "bond_A": 2.136, "bader_charge_e": 2.13}, "Hf": {"coordination": 6.4, "bond_A": 2.12, "bader_charge_e": 2.73}, "Zr": {"coordination": 6.3, "bond_A": 2.132, "bader_charge_e": 2.69}, "W": {"coordination": 5.1, "bond_A": 1.888, "bader_charge_e": 3.12}, "O": {"coordination": 3.1, "bond_A": 2.099, "bader_charge_e": -1.33}}, "mean_anion_shifts_from_fluorite_A": {"tetragonal_along_a": 0.331, "polar_along_c": -0.119, "antipolar_along_c": -0.121}}, "gap_eV": {"r²SCAN+rVV10": 3.21, "HSE06": 4.25}}}, "changes": {"from": "Hf0.5Zr0.5O2, stress-free", "the barrier to uniform reversal by the tetragonal structure, in meV per formula unit": {"r²SCAN+rVV10": -19.7, "r²SCAN": -24.2, "PBEsol": -16.4, "LDA": -13.1, "HSE06": -26.9, "methods_agree_on_the_sign": "yes"}, "the barrier to uniform reversal with the layers changing roles, in meV per formula unit": {"r²SCAN+rVV10": -37.1, "r²SCAN": -36.3, "PBEsol": -36.3, "HSE06": -35.3, "methods_agree_on_the_sign": "yes among these, but there is no value in LDA"}, "the barrier to uniform reversal across the cation planes, in meV per formula unit": {"r²SCAN+rVV10": 12.4, "r²SCAN": 12.5, "PBEsol": 8.7, "LDA": 3.2, "HSE06": 11.9, "methods_agree_on_the_sign": "yes"}, "the barrier on the lowest free path found, in meV per formula unit": {"methods_agree_on_the_sign": "yes", "note": "The two paths lead to different reversed states, by different routes, which the methods can rank differently."}, "the polarisation that reverses by the tetragonal structure, in μC/cm²": {"r²SCAN+rVV10": -2.8, "r²SCAN": -3.9, "PBEsol": -3.0, "LDA": -2.0, "methods_agree_on_the_sign": "yes"}, "the polarisation that reverses across the cation planes, in μC/cm²": {"r²SCAN+rVV10": 3.6, "r²SCAN": 4.4, "PBEsol": 3.6, "LDA": 3.0, "methods_agree_on_the_sign": "yes"}}, "r²SCAN+rVV10_structure_at_the_top_by_the_tetragonal_structure": {"cell_A": [[10.543, 0.0, 0.0], [0.0, 10.121, 0.0], [0.0, 0.0, 10.118]], "fractional_positions": {"Sc": "0.0123 0.0065 0.0021; 0.5156 0.5006 0.5144; 0.4883 0.7395 0.7539; 0.7416 0.5061 0.2639", "Hf": "0.9978 0.9977 0.5147; 0.9960 0.2449 0.7592; 0.9939 0.5072 0.5165; 0.9876 0.7554 0.2604; 0.2572 0.2315 0.5122; 0.2622 0.7478 0.5142; 0.4900 0.2511 0.7611; 0.5136 0.5198 0.0036; 0.5044 0.7492 0.2564; 0.7398 0.0067 0.7564; 0.7697 0.2468 0.0051; 0.7614 0.2537 0.5156; 0.7645 0.7447 0.0079", "Zr": "0.9825 0.2442 0.2579; 0.0111 0.5117 0.0043; 0.9933 0.7537 0.7616; 0.2251 0.9984 0.2615; 0.2459 0.0064 0.7634; 0.2579 0.2528 0.0060; 0.2418 0.5089 0.7479; 0.2719 0.7540 0.0062; 0.5153 0.0069 0.0060; 0.5013 0.9890 0.5171; 0.7433 0.0051 0.2547; 0.7397 0.5091 0.7617; 0.7491 0.7466 0.5110", "W": "0.2187 0.5027 0.2641; 0.5097 0.2539 0.2668", "O": "0.1511 0.1460 0.1441; 0.0933 0.1250 0.3923; 0.1442 0.1319 0.6401; 0.1154 0.1433 0.8879; 0.0741 0.4013 0.1670; 0.1739 0.3800 0.3964; 0.0878 0.3890 0.6534; 0.1725 0.3995 0.9094; 0.1611 0.6275 0.1355; 0.0836 0.6072 0.3665; 0.1381 0.6312 0.6205; 0.1127 0.6392 0.8794; 0.0841 0.8870 0.1508; 0.1505 0.8648 0.3968; 0.0937 0.8878 0.6518; 0.1677 0.8913 0.9031; 0.4099 0.1593 0.1512; 0.3389 0.0850 0.4023; 0.3963 0.1189 0.6398; 0.3605 0.1153 0.8953; 0.3159 0.3948 0.1659; 0.4205 0.3284 0.4023; 0.3346 0.3537 0.6604; 0.4241 0.3565 0.9220; 0.4093 0.6393 0.1263; 0.3293 0.5956 0.3715; 0.3859 0.6129 0.6264; 0.3622 0.6114 0.8839; 0.3414 0.8818 0.1556; 0.4161 0.8333 0.4160; 0.3414 0.8663 0.6528; 0.4212 0.8599 0.9097; 0.6492 0.1461 0.1326; 0.5867 0.1240 0.3672; 0.6457 0.1264 0.6199; 0.6107 0.1400 0.8763; 0.5656 0.3922 0.1689; 0.6570 0.3713 0.3981; 0.5927 0.3841 0.6621; 0.6723 0.4015 0.9232; 0.6503 0.6343 0.1350; 0.5974 0.6295 0.3863; 0.6400 0.6280 0.6347; 0.6137 0.6454 0.8849; 0.5841 0.9029 0.1654; 0.6576 0.8920 0.4106; 0.5908 0.8869 0.6672; 0.6744 0.9069 0.9246; 0.8958 0.1106 0.1323; 0.8423 0.1215 0.3853; 0.8968 0.1223 0.6324; 0.8611 0.1187 0.8762; 0.8283 0.3535 0.1647; 0.9180 0.3553 0.4174; 0.8408 0.3651 0.6631; 0.9259 0.3554 0.9149; 0.9046 0.6211 0.1359; 0.8460 0.6146 0.3971; 0.8901 0.6212 0.6442; 0.8616 0.6121 0.8899; 0.8297 0.8526 0.1643; 0.9041 0.8650 0.4035; 0.8425 0.8705 0.6507; 0.9152 0.8577 0.9084"}}, "notes_on_the_results": {"doubts": ["In LDA the band with the layers changing roles settled on another way than in r²SCAN+rVV10, so its top (43.1 meV per formula unit) isn't counted as this route's barrier."]}, "run_times": ["tighter r²SCAN+rVV10 relaxations of the phases in our DFT code, 15 runs (96 atoms): 54 to 134 s each on 8 vCPUs (AMD EPYC 9755, Intel Xeon Platinum 8488C).", "one route's r²SCAN+rVV10 relaxations and elastic bands in our DFT code, with starts and steps from PET-MAD, 5 runs (96 atoms): 840 to 1,125 s each on 8 vCPUs (AMD EPYC 9755).", "a search for paths with PET-MAD, and its r²SCAN+rVV10 saddles in our DFT code, 2 runs (96 atoms): 2,498 to 2,554 s each on 16 vCPUs (AMD EPYC 9755).", "r²SCAN+rVV10 single points in our DFT code, with a search for lower electronic states and Bader charges (96 atoms): 2,160 s on 8 vCPUs (AMD EPYC 9755).", "the phases, bands and saddle relaxed again in r²SCAN, in our DFT code, with steps from PET-MAD (96 atoms): 3,451 s on 8 vCPUs (AMD EPYC 9755).", "tighter r²SCAN relaxations of the phases in our DFT code (96 atoms): 317 s on 8 vCPUs (AMD EPYC 9755).", "r²SCAN single points in our DFT code, with a search for lower electronic states (96 atoms): 820 s on 8 vCPUs (AMD EPYC 9755).", "the phases, bands and saddle relaxed again in PBEsol, in our DFT code, with steps from PET-MAD (96 atoms): 1,632 s on 8 vCPUs (AMD EPYC 9755).", "tighter PBEsol relaxations of the phases in our DFT code (96 atoms): 308 s on 8 vCPUs (AMD EPYC 9755).", "PBEsol single points in our DFT code, with a search for lower electronic states (96 atoms): 209 s on 8 vCPUs (AMD EPYC 9755).", "the phases, bands and saddle relaxed again in LDA, in our DFT code, with steps from PET-MAD (96 atoms): 5,375 s on 8 vCPUs (AMD EPYC 9755).", "tighter LDA relaxations of the phases in our DFT code (96 atoms): 350 s on 8 vCPUs (AMD EPYC 9755).", "LDA single points in our DFT code, with a search for lower electronic states (96 atoms): 187 s on 8 vCPUs (AMD EPYC 9755).", "HSE06 single points in our DFT code, with a search for lower electronic states, 2 runs (96 atoms): 75 to 82 s each on one H100.", "r²SCAN+rVV10 single points in our DFT code, with a search for lower electronic states and Berry phases (96 atoms): 2,722 s on 8 vCPUs (AMD EPYC 9755).", "r²SCAN single points in our DFT code, with a search for lower electronic states and Berry phases (96 atoms): 2,254 s on 8 vCPUs (AMD EPYC 9755).", "PBEsol single points in our DFT code, with a search for lower electronic states and Berry phases (96 atoms): 535 s on 8 vCPUs (AMD EPYC 9755).", "LDA single points in our DFT code, with a search for lower electronic states and Berry phases (96 atoms): 750 s on 8 vCPUs (AMD EPYC 9755).", "r²SCAN+rVV10 single points in our DFT code, with a search for lower electronic states, 3 runs (96 atoms): 176 to 469 s each on 8 vCPUs (AMD EPYC 9755)."]}